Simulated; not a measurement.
{"material": "monolayer HfS₂ on Ti(11-20)", "family": "contacts to monolayer semiconductors", "design": {"channel": "HfS2", "contact": "Ti", "face": "(11-20)"}, "system": "monolayer HfS₂ on Ti(11-20)", "channel": "HfS₂", "contact": "Ti", "contact_structure": "hcp", "contact_face": "(11-20)", "method": "One unstrained sheet on a slab of the contact, relaxed in r²SCAN+rVV10 by our DFT code, with 0.1 eV of Gaussian smearing, from a structure that the learned potential PET-MAD had chosen and relaxed. The free sheet's HSE06 band edges, with spin–orbit shifts from r²SCAN in VASP, are placed by the electrostatic potential at the sheet's innermost atoms. The values are the cells' weighted mean.", "check_against_measurements": {"summary": "Against published spectra of 18 monolayers on clean conductors (such as those of Bruix et al.), hole barriers were 0.20 eV off (root mean square, and 0.64 at worst), and the change from one channel to another 0.13 eV off, while three monolayer transistors' electron barriers (Xing et al. and Liu et al.) were 0.16 to 0.63 eV under the calculated ones. The change from one contact to another is much less sure: in those spectra it was 0.23 eV off, no better than predicting no change (0.20), and in devices, mostly of thicker flakes that were calculated as one sheet, it was 0.34 eV off against 0.42, a gain that rests on one laboratory's series, with only 5 of 14 large calculated changes measured at half their size or more. One more measured contact gave no result, as its relaxation didn't settle. A later comparison, with one spectrum each of MoSSe, WSSe, PtTe₂, phosphorene, arsenene and PbI₂ (such as that of Sakano et al.), was worse: their hole barriers were 0.38 eV off (0.73 for phosphorene), and a change of channel 0.41 eV, against 0.73 for predicting none. Beyond those, only the dichalcogenides of Mo and W, PtSe₂, InSe and GaSe were compared. The other properties, the metallic compounds and most of the other contacts weren't.", "properties": {"electron barrier": {"bar": "missed, with an error of 0.23 eV in a change of contact in spectra, against 0.20 for predicting no change, though it met the bar in devices and, over all the spectra, for a change of channel", "least_change_taken_as_resolved": "0.45 eV"}, "hole barrier": {"bar": "missed, with an error of 0.23 eV in a change of contact in spectra, against 0.20 for predicting no change, though it met the bar in devices and, over all the spectra, for a change of channel", "least_change_taken_as_resolved": "0.45 eV"}}, "failed": {"a barrier's change between two contacts, against spectra": "an error in a change of 0.23 eV, against a bar of 0.40 and 0.20 for predicting no change, though it beat that against devices"}}, "limits": "This is an ideal, clean and static contact to an undoped sheet, unlike a metal that is evaporated straight onto one. The free sheet's edges are moved rigidly, which leaves out the contact's screening of the gap and the mixing of their states. Barriers read from transistors can be far lower. Only pure Fe, Co and Ni have spin, and no charge density wave is looked for, though a contact's free top layer can relax into one. The sheet can shift one thin slab's work function by up to about 0.3 eV.", "caution": "Some of these results are doubtful; see the notes after them.", "definitions": "The electron barrier is the sheet's conduction edge less the Fermi level, and the hole barrier the Fermi level less its valence edge. The spacing is between the two facing planes of atoms. The work of separation parts the two without letting either relax.", "free_sheet": {"structure": "1T", "lattice_A": [3.633, 3.633], "ionisation_energy_eV": 6.946, "electron_affinity_eV": 4.893}, "values": {"electron_barrier_eV": 0.645, "hole_barrier_eV": 1.408, "work_function_of_slab_underside_eV": 3.257, "vacuum_level_change_on_adding_sheet_eV": 1.825, "rigid_work_of_separation_J_per_m2": 3.602, "spacing_between_outer_planes_A": 1.379}, "cells": [{"contact_thickness": "6 planes", "contact_strains": [0.0069, -0.0319], "area_A2": 205.77, "weight": 0.5, "values": {"electron_barrier_eV": 0.652, "hole_barrier_eV": 1.402, "work_function_of_slab_underside_eV": 3.25, "vacuum_level_change_on_adding_sheet_eV": 1.756, "rigid_work_of_separation_J_per_m2": 3.805, "spacing_between_outer_planes_A": 1.375}, "largest_force_eV_per_A": 0.03, "structure_from_learned_potential": {"cell_A": [[-10.9, 0.0, 0.0], [-3.633, -18.879, 0.0], [0.0, 0.0, 26.339]], "symbols": ["Hf", "S", "S", "Hf", "S", "S", "Hf", "S", "S", "Hf", "S", "S", "Hf", "S", "S", "Hf", "S", "S", "Hf", "S", "S", "Hf", "S", "S", "Hf", "S", "S", "Hf", "S", "S", "Hf", "S", "S", "Hf", "S", "S", "Hf", "S", "S", "Hf", "S", "S", "Hf", "S", "S", "Hf", "S", "S", "Hf", "S", "S", "Hf", "S", "S", "Ti", "Ti", "Ti", "Ti", "Ti", "Ti", "Ti", "Ti", "Ti", "Ti", "Ti", "Ti", "Ti", "Ti", "Ti", "Ti", "Ti", "Ti", "Ti", "Ti", "Ti", "Ti", "Ti", "Ti", "Ti", "Ti", "Ti", "Ti", "Ti", "Ti", "Ti", "Ti", "Ti", "Ti", "Ti", "Ti", "Ti", "Ti", "Ti", "Ti", "Ti", "Ti", "Ti", "Ti", "Ti", "Ti", "Ti", "Ti", "Ti", "Ti", "Ti", "Ti", "Ti", "Ti", "Ti", "Ti", "Ti", "Ti", "Ti", "Ti", "Ti", "Ti", "Ti", "Ti", "Ti", "Ti", "Ti", "Ti", "Ti", "Ti", "Ti", "Ti", "Ti", "Ti", "Ti", "Ti", "Ti", "Ti", "Ti", "Ti", "Ti", "Ti", "Ti", "Ti", "Ti", "Ti", "Ti", "Ti", "Ti", "Ti", "Ti", "Ti", "Ti", "Ti", "Ti", "Ti", "Ti", "Ti", "Ti", "Ti", "Ti", "Ti", "Ti", "Ti", "Ti", "Ti", "Ti", "Ti"], "positions_A": [[-20.676, -22.671, 17.241], [-20.441, -20.748, 18.739], [-18.893, -21.954, 15.41], [-16.967, -23.023, 17.492], [-16.865, -20.775, 18.456], [-15.34, -22.32, 15.784], [-18.802, -19.873, 17.06], [-18.445, -17.733, 18.308], [-16.638, -19.132, 15.26], [-13.352, -23.089, 17.296], [-13.14, -20.906, 18.508], [-11.54, -22.902, 15.326], [-14.874, -20.044, 16.929], [-14.93, -17.881, 18.235], [-12.769, -19.828, 15.253], [-16.669, -16.821, 16.738], [-16.784, -14.88, 18.374], [-14.613, -15.9, 15.502], [-18.706, -13.453, 17.581], [-18.736, -11.598, 19.335], [-16.833, -12.143, 16.401], [-11.276, -19.628, 17.323], [-11.378, -17.699, 18.866], [-9.584, -18.669, 15.476], [-12.958, -16.644, 17.196], [-13.273, -14.693, 18.691], [-10.93, -15.536, 15.536], [-14.941, -13.767, 17.038], [-15.035, -11.83, 19.021], [-13.018, -12.394, 15.921], [-16.874, -10.405, 18.16], [-17.008, -8.139, 19.187], [-15.106, -9.529, 16.267], [-9.651, -16.816, 17.354], [-9.53, -14.74, 18.806], [-7.526, -14.69, 15.293], [-11.374, -13.672, 17.391], [-11.54, -11.719, 19.173], [-9.625, -12.136, 16.284], [-13.304, -10.611, 17.767], [-13.512, -8.4, 19.125], [-11.493, -9.35, 16.409], [-15.252, -7.354, 17.553], [-15.328, -5.066, 18.656], [-13.382, -6.435, 16.08], [-9.758, -10.41, 18.075], [-9.655, -8.214, 19.339], [-7.845, -9.574, 16.575], [-11.572, -7.331, 17.96], [-11.544, -5.026, 18.985], [-9.979, -6.521, 16.24], [-7.979, -7.303, 17.617], [-7.799, -5.052, 18.694], [-6.279, -6.964, 15.527], [0.053, 0.655, 14.544], [-6.775, -1.949, 14.658], [-2.374, -4.636, 14.352], [-8.576, -6.22, 14.401], [-3.984, -7.79, 14.52], [-10.516, -10.442, 14.452], [-6.229, -12.61, 14.151], [-12.896, -14.465, 14.609], [-8.59, -16.669, 14.482], [-9.938, -3.018, 14.362], [-5.651, -4.937, 14.407], [-0.76, -7.448, 14.684], [-7.95, -9.131, 14.23], [-3.484, -11.098, 14.464], [-9.709, -13.598, 14.509], [-5.443, -15.296, 14.106], [-11.666, -17.712, 14.661], [-4.154, -0.748, 14.118], [-5.997, -17.74, 13.045], [-8.807, -1.0, 12.776], [-4.269, -3.125, 12.783], [-10.774, -5.289, 12.787], [-6.331, -7.291, 12.899], [-1.894, -9.425, 12.856], [-8.346, -11.517, 12.76], [-3.858, -13.465, 12.736], [-10.592, -15.644, 12.912], [-1.571, -1.748, 13.038], [-8.034, -3.944, 12.773], [-3.812, -5.936, 12.553], [-10.152, -8.139, 12.721], [-5.705, -10.157, 12.771], [-12.073, -12.266, 12.958], [-7.851, -14.442, 12.726], [-3.242, -16.368, 12.729], [-9.857, -18.547, 12.789], [-8.074, -16.781, 11.356], [-3.633, -18.879, 11.356], [-6.459, -2.098, 11.356], [-2.018, -4.195, 11.356], [-8.478, -6.293, 11.356], [-4.037, -8.391, 11.356], [-10.496, -10.488, 11.356], [-6.055, -12.586, 11.356], [-12.514, -14.684, 11.356], [-3.97, -0.699, 11.356], [-10.429, -2.797, 11.356], [-5.988, -4.894, 11.356], [-1.548, -6.992, 11.356], [-8.007, -9.09, 11.356], [-3.566, -11.188, 11.356], [-10.025, -13.285, 11.356], [-5.584, -15.383, 11.356], [-12.044, -17.48, 11.356], [-10.294, -15.732, 9.836], [-5.854, -17.83, 9.836], [-8.679, -1.049, 9.836], [-4.239, -3.146, 9.836], [-10.698, -5.244, 9.836], [-6.257, -7.342, 9.836], [-1.817, -9.439, 9.836], [-8.276, -11.537, 9.836], [-3.835, -13.635, 9.836], [-9.823, -18.529, 9.836], [-1.749, -1.748, 9.836], [-8.208, -3.846, 9.836], [-3.768, -5.943, 9.836], [-10.227, -8.041, 9.836], [-5.786, -10.139, 9.836], [-12.245, -12.236, 9.836], [-7.805, -14.334, 9.836], [-3.364, -16.432, 9.836], [-12.514, -14.684, 8.36], [-8.074, -16.781, 8.36], [-3.633, -18.879, 8.36], [-6.459, -2.098, 8.36], [-2.018, -4.195, 8.36], [-8.478, -6.293, 8.36], [-4.037, -8.391, 8.36], [-10.496, -10.488, 8.36], [-6.055, -12.586, 8.36], [-12.044, -17.48, 8.36], [-3.97, -0.699, 8.36], [-10.429, -2.797, 8.36], [-5.988, -4.894, 8.36], [-1.548, -6.992, 8.36], [-8.007, -9.09, 8.36], [-3.566, -11.188, 8.36], [-10.025, -13.285, 8.36], [-5.584, -15.383, 8.36], [-3.835, -13.635, 7.0], [-10.294, -15.732, 7.0], [-5.854, -17.83, 7.0], [-8.679, -1.049, 7.0], [-4.239, -3.146, 7.0], [-10.698, -5.244, 7.0], [-6.257, -7.342, 7.0], [-1.817, -9.439, 7.0], [-8.276, -11.537, 7.0], [-3.364, -16.432, 7.0], [-9.823, -18.529, 7.0], [-1.749, -1.748, 7.0], [-8.208, -3.846, 7.0], [-3.768, -5.943, 7.0], [-10.227, -8.041, 7.0], [-5.786, -10.139, 7.0], [-12.245, -12.236, 7.0], [-7.805, -14.334, 7.0]]}, "structure_after_dft": {"cell_A": [[-10.9, 0.0, 0.0], [-3.633, -18.879, 0.0], [0.0, 0.0, 26.339]], "symbols": ["Hf", "S", "S", "Hf", "S", "S", "Hf", "S", "S", "Hf", "S", "S", "Hf", "S", "S", "Hf", "S", "S", "Hf", "S", "S", "Hf", "S", "S", "Hf", "S", "S", "Hf", "S", "S", "Hf", "S", "S", "Hf", "S", "S", "Hf", "S", "S", "Hf", "S", "S", "Hf", "S", "S", "Hf", "S", "S", "Hf", "S", "S", "Hf", "S", "S", "Ti", "Ti", "Ti", "Ti", "Ti", "Ti", "Ti", "Ti", "Ti", "Ti", "Ti", "Ti", "Ti", "Ti", "Ti", "Ti", "Ti", "Ti", "Ti", "Ti", "Ti", "Ti", "Ti", "Ti", "Ti", "Ti", "Ti", "Ti", "Ti", "Ti", "Ti", "Ti", "Ti", "Ti", "Ti", "Ti", "Ti", "Ti", "Ti", "Ti", "Ti", "Ti", "Ti", "Ti", "Ti", "Ti", "Ti", "Ti", "Ti", "Ti", "Ti", "Ti", "Ti", "Ti", "Ti", "Ti", "Ti", "Ti", "Ti", "Ti", "Ti", "Ti", "Ti", "Ti", "Ti", "Ti", "Ti", "Ti", "Ti", "Ti", "Ti", "Ti", "Ti", "Ti", "Ti", "Ti", "Ti", "Ti", "Ti", "Ti", "Ti", "Ti", "Ti", "Ti", "Ti", "Ti", "Ti", "Ti", "Ti", "Ti", "Ti", "Ti", "Ti", "Ti", "Ti", "Ti", "Ti", "Ti", "Ti", "Ti", "Ti", "Ti", "Ti", "Ti", "Ti", "Ti", "Ti", "Ti"], "positions_A": [[-20.687, -22.787, 17.295], [-20.38, -20.762, 18.699], [-19.015, -21.968, 15.367], [-16.908, -23.038, 17.472], [-16.909, -20.792, 18.424], [-15.34, -22.374, 15.698], [-18.78, -19.894, 17.015], [-18.499, -17.659, 18.004], [-16.71, -19.24, 15.183], [-13.387, -23.1, 17.212], [-13.171, -20.987, 18.464], [-11.472, -22.978, 15.302], [-14.926, -20.108, 16.816], [-15.005, -18.072, 18.364], [-12.79, -19.699, 15.291], [-16.451, -16.991, 16.639], [-16.837, -15.008, 18.282], [-14.222, -16.156, 15.317], [-18.63, -13.507, 17.437], [-18.736, -11.671, 19.298], [-16.721, -12.156, 16.424], [-11.321, -19.728, 17.342], [-11.36, -17.826, 18.955], [-9.648, -18.661, 15.446], [-13.113, -16.868, 17.454], [-13.388, -14.752, 18.634], [-10.803, -15.38, 15.419], [-15.063, -14.108, 16.794], [-15.112, -11.531, 19.307], [-13.236, -12.419, 16.183], [-16.917, -10.381, 18.171], [-17.025, -8.099, 19.103], [-15.083, -9.493, 16.327], [-9.834, -16.812, 17.328], [-9.51, -14.732, 18.705], [-7.494, -14.539, 15.111], [-11.43, -13.763, 17.4], [-11.551, -11.734, 19.21], [-9.756, -12.168, 16.334], [-13.369, -10.481, 18.021], [-13.54, -8.23, 19.092], [-11.517, -9.413, 16.461], [-15.529, -7.113, 17.356], [-15.25, -5.02, 18.692], [-13.369, -6.478, 16.1], [-9.734, -10.432, 18.146], [-9.613, -8.223, 19.282], [-7.934, -9.684, 16.537], [-11.552, -7.338, 17.967], [-11.498, -5.036, 18.946], [-9.989, -6.563, 16.174], [-7.891, -7.316, 17.419], [-7.869, -5.106, 18.637], [-6.385, -7.24, 15.315], [-0.075, 0.498, 14.389], [-6.858, -1.946, 14.612], [-2.542, -4.688, 14.419], [-8.581, -6.361, 14.314], [-3.999, -7.803, 14.48], [-10.667, -10.444, 14.372], [-6.235, -12.515, 14.118], [-12.841, -14.259, 14.565], [-8.584, -16.6, 14.529], [-9.862, -2.935, 14.367], [-5.633, -5.102, 14.506], [-0.851, -7.548, 14.663], [-7.834, -9.204, 14.181], [-3.35, -11.094, 14.417], [-9.669, -13.438, 14.359], [-5.352, -15.352, 14.171], [-11.782, -17.528, 14.698], [-4.221, -0.792, 14.084], [-6.107, -17.743, 13.112], [-8.834, -0.915, 12.79], [-4.402, -3.15, 12.789], [-10.793, -5.257, 12.784], [-6.334, -7.303, 12.79], [-1.851, -9.406, 12.771], [-8.304, -11.517, 12.662], [-3.878, -13.539, 12.724], [-10.582, -15.603, 12.848], [-1.587, -1.772, 12.925], [-7.964, -3.994, 12.787], [-3.774, -5.957, 12.566], [-10.133, -8.132, 12.711], [-5.717, -10.166, 12.71], [-12.155, -12.256, 12.767], [-7.797, -14.421, 12.669], [-3.126, -16.395, 12.766], [-9.872, -18.511, 12.83], [-8.074, -16.781, 11.304], [-3.633, -18.879, 11.304], [-6.459, -2.098, 11.304], [-2.018, -4.195, 11.304], [-8.478, -6.293, 11.304], [-4.037, -8.391, 11.304], [-10.496, -10.488, 11.304], [-6.055, -12.586, 11.304], [-12.514, -14.684, 11.304], [-3.97, -0.699, 11.304], [-10.429, -2.797, 11.304], [-5.988, -4.894, 11.304], [-1.548, -6.992, 11.304], [-8.007, -9.09, 11.304], [-3.566, -11.188, 11.304], [-10.025, -13.285, 11.304], [-5.584, -15.383, 11.304], [-12.044, -17.48, 11.304], [-10.294, -15.732, 9.853], [-5.854, -17.83, 9.853], [-8.679, -1.049, 9.853], [-4.239, -3.146, 9.853], [-10.698, -5.244, 9.853], [-6.257, -7.342, 9.853], [-1.817, -9.439, 9.853], [-8.276, -11.537, 9.853], [-3.835, -13.635, 9.853], [-9.823, -18.529, 9.853], [-1.749, -1.748, 9.853], [-8.208, -3.846, 9.853], [-3.768, -5.943, 9.853], [-10.227, -8.041, 9.853], [-5.786, -10.139, 9.853], [-12.245, -12.236, 9.853], [-7.805, -14.334, 9.853], [-3.364, -16.432, 9.853], [-12.514, -14.684, 8.404], [-8.074, -16.781, 8.404], [-3.633, -18.879, 8.404], [-6.459, -2.098, 8.404], [-2.018, -4.195, 8.404], [-8.478, -6.293, 8.404], [-4.037, -8.391, 8.404], [-10.496, -10.488, 8.404], [-6.055, -12.586, 8.404], [-12.044, -17.48, 8.404], [-3.97, -0.699, 8.404], [-10.429, -2.797, 8.404], [-5.988, -4.894, 8.404], [-1.548, -6.992, 8.404], [-8.007, -9.09, 8.404], [-3.566, -11.188, 8.404], [-10.025, -13.285, 8.404], [-5.584, -15.383, 8.404], [-3.835, -13.635, 7.039], [-10.294, -15.732, 7.039], [-5.854, -17.83, 7.039], [-8.679, -1.049, 7.039], [-4.239, -3.146, 7.039], [-10.698, -5.244, 7.039], [-6.257, -7.342, 7.039], [-1.817, -9.439, 7.039], [-8.276, -11.537, 7.039], [-3.364, -16.432, 7.039], [-9.823, -18.529, 7.039], [-1.749, -1.748, 7.039], [-8.208, -3.846, 7.039], [-3.768, -5.943, 7.039], [-10.227, -8.041, 7.039], [-5.786, -10.139, 7.039], [-12.245, -12.236, 7.039], [-7.805, -14.334, 7.039]]}}, {"contact_thickness": "7 planes", "contact_strains": [0.0069, -0.0319], "area_A2": 205.77, "weight": 0.5, "values": {"electron_barrier_eV": 0.638, "hole_barrier_eV": 1.415, "work_function_of_slab_underside_eV": 3.264, "vacuum_level_change_on_adding_sheet_eV": 1.893, "rigid_work_of_separation_J_per_m2": 3.399, "spacing_between_outer_planes_A": 1.383}, "largest_force_eV_per_A": 0.015, "structure_from_learned_potential": {"cell_A": [[-10.9, 0.0, 0.0], [-3.633, -18.879, 0.0], [0.0, 0.0, 27.65]], "symbols": ["Hf", "S", "S", "Hf", "S", "S", "Hf", "S", "S", "Hf", "S", "S", "Hf", "S", "S", "Hf", "S", "S", "Hf", "S", "S", "Hf", "S", "S", "Hf", "S", "S", "Hf", "S", "S", "Hf", "S", "S", "Hf", "S", "S", "Hf", "S", "S", "Hf", "S", "S", "Hf", "S", "S", "Hf", "S", "S", "Hf", "S", "S", "Hf", "S", "S", "Ti", "Ti", "Ti", "Ti", "Ti", "Ti", "Ti", "Ti", "Ti", "Ti", "Ti", "Ti", "Ti", "Ti", "Ti", "Ti", "Ti", "Ti", "Ti", "Ti", "Ti", "Ti", "Ti", "Ti", "Ti", "Ti", "Ti", "Ti", "Ti", "Ti", "Ti", "Ti", "Ti", "Ti", "Ti", "Ti", "Ti", "Ti", "Ti", "Ti", "Ti", "Ti", "Ti", "Ti", "Ti", "Ti", "Ti", "Ti", "Ti", "Ti", "Ti", "Ti", "Ti", "Ti", "Ti", "Ti", "Ti", "Ti", "Ti", "Ti", "Ti", "Ti", "Ti", "Ti", "Ti", "Ti", "Ti", "Ti", "Ti", "Ti", "Ti", "Ti", "Ti", "Ti", "Ti", "Ti", "Ti", "Ti", "Ti", "Ti", "Ti", "Ti", "Ti", "Ti", "Ti", "Ti", "Ti", "Ti", "Ti", "Ti", "Ti", "Ti", "Ti", "Ti", "Ti", "Ti", "Ti", "Ti", "Ti", "Ti", "Ti", "Ti", "Ti", "Ti", "Ti", "Ti", "Ti", "Ti", "Ti", "Ti", "Ti", "Ti", "Ti", "Ti", "Ti", "Ti", "Ti", "Ti", "Ti", "Ti", "Ti", "Ti", "Ti", "Ti", "Ti", "Ti"], "positions_A": [[-17.459, -23.399, 18.844], [-17.556, -21.403, 20.315], [-15.692, -22.197, 17.328], [-13.818, -23.609, 18.432], [-13.646, -21.654, 20.108], [-11.826, -22.703, 16.923], [-15.525, -20.388, 19.134], [-15.715, -18.305, 20.515], [-13.828, -19.358, 17.424], [-10.399, -23.831, 18.717], [-10.181, -21.649, 20.022], [-8.202, -22.035, 16.846], [-11.911, -20.472, 18.628], [-12.059, -18.555, 20.371], [-9.923, -18.967, 17.088], [-13.839, -17.363, 19.061], [-14.063, -15.268, 20.565], [-12.168, -16.117, 17.473], [-15.834, -14.188, 19.144], [-15.956, -11.995, 20.36], [-14.086, -13.203, 17.454], [-8.462, -20.28, 18.826], [-8.519, -18.319, 20.383], [-6.416, -19.262, 17.672], [-10.426, -17.313, 19.004], [-10.497, -15.256, 20.587], [-8.594, -15.976, 17.761], [-12.323, -14.212, 19.151], [-12.355, -12.017, 20.469], [-10.557, -13.074, 17.606], [-14.125, -11.051, 18.962], [-14.065, -8.868, 20.233], [-12.346, -9.992, 17.352], [-6.641, -17.185, 19.128], [-6.748, -15.159, 20.65], [-4.722, -16.256, 17.638], [-8.654, -14.078, 19.41], [-8.642, -11.873, 20.528], [-6.921, -13.314, 17.681], [-10.508, -10.908, 19.126], [-10.399, -8.754, 20.32], [-8.892, -10.206, 17.401], [-12.205, -7.808, 18.885], [-12.022, -5.627, 20.095], [-10.433, -7.091, 17.228], [-6.863, -10.946, 18.845], [-6.8, -8.897, 20.282], [-5.047, -10.154, 17.091], [-8.487, -7.923, 18.659], [-8.573, -5.815, 20.083], [-6.604, -7.014, 16.982], [-5.041, -7.955, 18.804], [-4.823, -5.744, 20.058], [-3.083, -6.604, 17.354], [-1.087, 0.582, 16.292], [-6.797, -2.09, 15.913], [-2.541, -4.528, 15.828], [-8.649, -6.102, 16.028], [-4.323, -8.066, 15.898], [-10.716, -11.159, 15.915], [-6.023, -12.246, 15.795], [-12.237, -14.061, 15.987], [-8.118, -16.773, 15.623], [-10.078, -2.529, 16.054], [-5.938, -4.942, 15.807], [-1.377, -7.019, 15.696], [-7.172, -9.254, 16.185], [-3.072, -11.275, 15.909], [-8.81, -13.892, 16.154], [-5.738, -15.264, 15.77], [-12.079, -18.168, 16.203], [-4.036, -0.789, 15.732], [-5.874, -17.748, 14.136], [-8.732, -1.061, 14.118], [-4.316, -3.102, 14.28], [-10.795, -5.137, 14.271], [-6.466, -7.286, 14.339], [-1.805, -9.393, 14.35], [-8.28, -11.445, 14.349], [-3.877, -13.596, 14.414], [-10.417, -15.747, 14.346], [-1.658, -1.857, 14.364], [-8.17, -3.888, 14.306], [-3.883, -5.993, 14.068], [-9.994, -8.18, 14.439], [-5.541, -10.133, 14.292], [-12.271, -12.217, 14.047], [-7.733, -14.345, 14.075], [-3.198, -16.426, 14.463], [-9.839, -18.597, 14.364], [-8.074, -16.781, 12.841], [-3.633, -18.879, 12.841], [-6.459, -2.098, 12.841], [-2.018, -4.195, 12.841], [-8.478, -6.293, 12.841], [-4.037, -8.391, 12.841], [-10.496, -10.488, 12.841], [-6.055, -12.586, 12.841], [-12.514, -14.684, 12.841], [-3.97, -0.699, 12.841], [-10.429, -2.797, 12.841], [-5.988, -4.894, 12.841], [-1.548, -6.992, 12.841], [-8.007, -9.09, 12.841], [-3.566, -11.188, 12.841], [-10.025, -13.285, 12.841], [-5.584, -15.383, 12.841], [-12.044, -17.48, 12.841], [-10.294, -15.732, 11.356], [-5.854, -17.83, 11.356], [-8.679, -1.049, 11.356], [-4.239, -3.146, 11.356], [-10.698, -5.244, 11.356], [-6.257, -7.342, 11.356], [-1.817, -9.439, 11.356], [-8.276, -11.537, 11.356], [-3.835, -13.635, 11.356], [-9.823, -18.529, 11.356], [-1.749, -1.748, 11.356], [-8.208, -3.846, 11.356], [-3.768, -5.943, 11.356], [-10.227, -8.041, 11.356], [-5.786, -10.139, 11.356], [-12.245, -12.236, 11.356], [-7.805, -14.334, 11.356], [-3.364, -16.432, 11.356], [-12.514, -14.684, 9.827], [-8.074, -16.781, 9.827], [-3.633, -18.879, 9.827], [-6.459, -2.098, 9.827], [-2.018, -4.195, 9.827], [-8.478, -6.293, 9.827], [-4.037, -8.391, 9.827], [-10.496, -10.488, 9.827], [-6.055, -12.586, 9.827], [-12.044, -17.48, 9.827], [-3.97, -0.699, 9.827], [-10.429, -2.797, 9.827], [-5.988, -4.894, 9.827], [-1.548, -6.992, 9.827], [-8.007, -9.09, 9.827], [-3.566, -11.188, 9.827], [-10.025, -13.285, 9.827], [-5.584, -15.383, 9.827], [-3.835, -13.635, 8.357], [-10.294, -15.732, 8.357], [-5.854, -17.83, 8.357], [-8.679, -1.049, 8.357], [-4.239, -3.146, 8.357], [-10.698, -5.244, 8.357], [-6.257, -7.342, 8.357], [-1.817, -9.439, 8.357], [-8.276, -11.537, 8.357], [-3.364, -16.432, 8.357], [-9.823, -18.529, 8.357], [-1.749, -1.748, 8.357], [-8.208, -3.846, 8.357], [-3.768, -5.943, 8.357], [-10.227, -8.041, 8.357], [-5.786, -10.139, 8.357], [-12.245, -12.236, 8.357], [-7.805, -14.334, 8.357], [-6.055, -12.586, 7.0], [-12.514, -14.684, 7.0], [-8.074, -16.781, 7.0], [-3.633, -18.879, 7.0], [-6.459, -2.098, 7.0], [-2.018, -4.195, 7.0], [-8.478, -6.293, 7.0], [-4.037, -8.391, 7.0], [-10.496, -10.488, 7.0], [-5.584, -15.383, 7.0], [-12.044, -17.48, 7.0], [-3.97, -0.699, 7.0], [-10.429, -2.797, 7.0], [-5.988, -4.894, 7.0], [-1.548, -6.992, 7.0], [-8.007, -9.09, 7.0], [-3.566, -11.188, 7.0], [-10.025, -13.285, 7.0]]}, "structure_after_dft": {"cell_A": [[-10.9, 0.0, 0.0], [-3.633, -18.879, 0.0], [0.0, 0.0, 27.65]], "symbols": ["Hf", "S", "S", "Hf", "S", "S", "Hf", "S", "S", "Hf", "S", "S", "Hf", "S", "S", "Hf", "S", "S", "Hf", "S", "S", "Hf", "S", "S", "Hf", "S", "S", "Hf", "S", "S", "Hf", "S", "S", "Hf", "S", "S", "Hf", "S", "S", "Hf", "S", "S", "Hf", "S", "S", "Hf", "S", "S", "Hf", "S", "S", "Hf", "S", "S", "Ti", "Ti", "Ti", "Ti", "Ti", "Ti", "Ti", "Ti", "Ti", "Ti", "Ti", "Ti", "Ti", "Ti", "Ti", "Ti", "Ti", "Ti", "Ti", "Ti", "Ti", "Ti", "Ti", "Ti", "Ti", "Ti", "Ti", "Ti", "Ti", "Ti", "Ti", "Ti", "Ti", "Ti", "Ti", "Ti", "Ti", "Ti", "Ti", "Ti", "Ti", "Ti", "Ti", "Ti", "Ti", "Ti", "Ti", "Ti", "Ti", "Ti", "Ti", "Ti", "Ti", "Ti", "Ti", "Ti", "Ti", "Ti", "Ti", "Ti", "Ti", "Ti", "Ti", "Ti", "Ti", "Ti", "Ti", "Ti", "Ti", "Ti", "Ti", "Ti", "Ti", "Ti", "Ti", "Ti", "Ti", "Ti", "Ti", "Ti", "Ti", "Ti", "Ti", "Ti", "Ti", "Ti", "Ti", "Ti", "Ti", "Ti", "Ti", "Ti", "Ti", "Ti", "Ti", "Ti", "Ti", "Ti", "Ti", "Ti", "Ti", "Ti", "Ti", "Ti", "Ti", "Ti", "Ti", "Ti", "Ti", "Ti", "Ti", "Ti", "Ti", "Ti", "Ti", "Ti", "Ti", "Ti", "Ti", "Ti", "Ti", "Ti", "Ti", "Ti", "Ti", "Ti"], "positions_A": [[-17.359, -23.475, 19.01], [-17.588, -21.395, 20.294], [-15.705, -22.306, 17.346], [-13.752, -23.596, 18.448], [-13.627, -21.645, 20.121], [-11.813, -22.666, 16.906], [-15.498, -20.443, 19.112], [-15.789, -18.334, 20.483], [-13.859, -19.362, 17.468], [-10.392, -23.826, 18.702], [-10.163, -21.655, 19.99], [-8.259, -21.978, 16.759], [-11.891, -20.405, 18.648], [-12.116, -18.479, 20.36], [-9.961, -18.972, 17.053], [-13.934, -17.376, 19.062], [-14.188, -15.233, 20.482], [-12.279, -16.144, 17.45], [-15.979, -14.139, 18.963], [-16.046, -12.034, 20.337], [-14.325, -13.239, 17.177], [-8.538, -20.236, 18.787], [-8.592, -18.304, 20.383], [-6.42, -19.332, 17.681], [-10.45, -17.353, 18.939], [-10.635, -15.207, 20.471], [-8.628, -15.963, 17.744], [-12.48, -14.178, 19.075], [-12.462, -11.949, 20.217], [-10.675, -13.061, 17.55], [-14.39, -11.116, 18.784], [-14.046, -8.923, 20.036], [-12.338, -9.856, 17.109], [-6.72, -17.219, 19.122], [-6.804, -15.182, 20.655], [-4.866, -16.288, 17.635], [-8.655, -14.09, 19.47], [-8.719, -11.845, 20.483], [-7.165, -13.226, 17.69], [-10.49, -10.902, 19.057], [-10.397, -8.762, 20.238], [-8.885, -10.188, 17.292], [-12.168, -7.76, 18.82], [-11.927, -5.678, 20.194], [-10.47, -6.964, 17.135], [-6.811, -10.923, 18.754], [-6.895, -8.892, 20.235], [-5.038, -10.096, 16.998], [-8.503, -7.876, 18.551], [-8.535, -5.84, 20.063], [-6.573, -6.942, 16.966], [-5.123, -8.054, 18.77], [-4.831, -5.793, 20.016], [-3.063, -6.544, 17.413], [-1.074, 0.545, 16.258], [-6.843, -2.055, 15.872], [-2.696, -4.603, 15.868], [-8.603, -6.043, 15.988], [-4.342, -7.907, 15.898], [-10.719, -11.206, 15.854], [-5.657, -12.376, 16.162], [-12.298, -14.111, 15.959], [-8.166, -16.69, 15.548], [-10.078, -2.488, 16.116], [-5.945, -4.907, 15.724], [-1.517, -7.031, 15.59], [-7.106, -9.169, 16.173], [-3.048, -11.23, 15.859], [-8.992, -13.856, 16.101], [-5.588, -15.398, 15.57], [-12.133, -18.234, 16.232], [-4.039, -0.651, 15.705], [-5.908, -17.782, 14.114], [-8.79, -1.044, 14.11], [-4.321, -3.021, 14.242], [-10.84, -5.138, 14.312], [-6.538, -7.255, 14.351], [-1.81, -9.352, 14.341], [-8.237, -11.416, 14.402], [-3.904, -13.563, 14.424], [-10.326, -15.668, 14.253], [-1.647, -1.839, 14.335], [-8.19, -3.89, 14.319], [-3.921, -5.997, 14.019], [-10.014, -8.126, 14.347], [-5.509, -10.251, 14.38], [-12.248, -12.284, 14.017], [-7.736, -14.381, 14.07], [-3.294, -16.481, 14.348], [-9.837, -18.586, 14.372], [-8.074, -16.781, 12.805], [-3.633, -18.879, 12.805], [-6.459, -2.098, 12.805], [-2.018, -4.195, 12.805], [-8.478, -6.293, 12.805], [-4.037, -8.391, 12.805], [-10.496, -10.488, 12.805], [-6.055, -12.586, 12.805], [-12.514, -14.684, 12.805], [-3.97, -0.699, 12.805], [-10.429, -2.797, 12.805], [-5.988, -4.894, 12.805], [-1.548, -6.992, 12.805], [-8.007, -9.09, 12.805], [-3.566, -11.188, 12.805], [-10.025, -13.285, 12.805], [-5.584, -15.383, 12.805], [-12.044, -17.48, 12.805], [-10.294, -15.732, 11.336], [-5.854, -17.83, 11.336], [-8.679, -1.049, 11.336], [-4.239, -3.146, 11.336], [-10.698, -5.244, 11.336], [-6.257, -7.342, 11.336], [-1.817, -9.439, 11.336], [-8.276, -11.537, 11.336], [-3.835, -13.635, 11.336], [-9.823, -18.529, 11.336], [-1.749, -1.748, 11.336], [-8.208, -3.846, 11.336], [-3.768, -5.943, 11.336], [-10.227, -8.041, 11.336], [-5.786, -10.139, 11.336], [-12.245, -12.236, 11.336], [-7.805, -14.334, 11.336], [-3.364, -16.432, 11.336], [-12.514, -14.684, 9.877], [-8.074, -16.781, 9.877], [-3.633, -18.879, 9.877], [-6.459, -2.098, 9.877], [-2.018, -4.195, 9.877], [-8.478, -6.293, 9.877], [-4.037, -8.391, 9.877], [-10.496, -10.488, 9.877], [-6.055, -12.586, 9.877], [-12.044, -17.48, 9.877], [-3.97, -0.699, 9.877], [-10.429, -2.797, 9.877], [-5.988, -4.894, 9.877], [-1.548, -6.992, 9.877], [-8.007, -9.09, 9.877], [-3.566, -11.188, 9.877], [-10.025, -13.285, 9.877], [-5.584, -15.383, 9.877], [-3.835, -13.635, 8.421], [-10.294, -15.732, 8.421], [-5.854, -17.83, 8.421], [-8.679, -1.049, 8.421], [-4.239, -3.146, 8.421], [-10.698, -5.244, 8.421], [-6.257, -7.342, 8.421], [-1.817, -9.439, 8.421], [-8.276, -11.537, 8.421], [-3.364, -16.432, 8.421], [-9.823, -18.529, 8.421], [-1.749, -1.748, 8.421], [-8.208, -3.846, 8.421], [-3.768, -5.943, 8.421], [-10.227, -8.041, 8.421], [-5.786, -10.139, 8.421], [-12.245, -12.236, 8.421], [-7.805, -14.334, 8.421], [-6.055, -12.586, 7.052], [-12.514, -14.684, 7.052], [-8.074, -16.781, 7.052], [-3.633, -18.879, 7.052], [-6.459, -2.098, 7.052], [-2.018, -4.195, 7.052], [-8.478, -6.293, 7.052], [-4.037, -8.391, 7.052], [-10.496, -10.488, 7.052], [-5.584, -15.383, 7.052], [-12.044, -17.48, 7.052], [-3.97, -0.699, 7.052], [-10.429, -2.797, 7.052], [-5.988, -4.894, 7.052], [-1.548, -6.992, 7.052], [-8.007, -9.09, 7.052], [-3.566, -11.188, 7.052], [-10.025, -13.285, 7.052]]}}], "notes_on_the_results": {"notes": ["in the first cell, the contact's top atoms have rearranged, by up to 0.70 Å over the learned potential's relaxation and DFT's, while the slab's underside was held flat, so the barriers and the step in the vacuum level include any change that this makes in the contact", "in the first cell, the atoms of the sheet's lowest plane lie from 0.71 to 2.13 Å over the contact's top plane, and the barriers are means over places that differ by up to 1.00 eV", "in the second cell, the contact's top atoms have rearranged, by up to 0.98 Å over the learned potential's relaxation and DFT's, while the slab's underside was held flat, so the barriers and the step in the vacuum level include any change that this makes in the contact", "in the second cell, the atoms of the sheet's lowest plane lie from 0.84 to 1.83 Å over the contact's top plane, and the barriers are means over places that differ by up to 0.82 eV", "a bond in the sheet has changed by over 10%, so the barriers only say where the free sheet's edges would lie"]}, "run_times": ["starting structure from the learned potential PET-MAD, 2 runs (162 to 180 atoms): 232 to 297 s each on 16 vCPUs (AMD EPYC).", "r²SCAN+rVV10 relaxation in our DFT code, 3 runs (162 to 180 atoms): 3,404 to 5,890 s each on 60 vCPUs (AMD EPYC, Intel Xeon).", "r²SCAN+rVV10 single point in our DFT code, 2 runs (162 to 180 atoms): 333 to 353 s each on 60 vCPUs (AMD EPYC).", "r²SCAN+rVV10 single points on the whole and its two parts in our DFT code, 2 runs (162 to 180 atoms): 1,711 to 1,724 s each on 60 vCPUs (Intel Xeon)."]}